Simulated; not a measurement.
{"material": "amorphous B₀.₉Ga₀.₁O₁.₅ on 4H-SiC", "family": "amorphous insulators on GaN and silicon carbide", "design": {"channel": "4H-SiC", "host": "B", "guest": "Ga", "share": 0.1, "nitrogen": 0}, "what": "one periodic stack of amorphous B₀.₉Ga₀.₁O₁.₅ and 4H-SiC(0001), with two interfaces", "formula": "Ga5B45C120H24O87Si120", "method": "Quenched from the melt with the learned potential PET-MAD, and partly relaxed in r²SCAN with the channel's inner planes held. The barriers use this stack's line-up, HSE06 edges for the channel, and dielectric-dependent PBE0 edges for the vibrating glass. The channel is two mirrored halves, whose backs are capped with hydrogen and face each other across a gap.", "check_against_measurements": {"summary": "Barriers for holes were compared with 18 photoemission values from three groups, mostly of simple oxides on GaN. A change of insulator within one group's values was 0.63 eV off, against 1.03 eV for predicting no change, but among the metal oxides alone it was hardly better than predicting no change. Barriers for electrons failed the same check (1.6 eV off, no better than no change), and oxynitrides, the interface's own dipole and the other properties are unchecked.", "properties": {"barrier for holes": {"bar": "missed, with an error in a change of 0.63 eV, where 0.5 was allowed and predicting no change gives 1.03", "least_change_taken_as_resolved": "0.65 eV"}}, "failed": {"barrier for electrons": "an error in a change of 1.63 eV, against a bar of 0.50 and 1.60 for predicting no change"}}, "known_limit": "Against 12 measured cases on GaN and SiC, ten of this method's conduction edges were within about 0.8 eV, as often high as low. MgO's was about 3 eV too low, and that of an oxide of Al and Ti 1.5 eV too high. So a change in the barrier for electrons between insulators was no better than predicting none.", "caveats": ["By our own rule, a cell is partly crystallised if its cations' strongest Bragg peak is over half a perfect crystal's. Glassy ones have 0.15 to 0.4 of it, and some lie between.", "The hybrid's gaps of these glasses can miss those of real films by about 2 eV either way. Silica's is 9.9 eV against a measured 8.9 (Afanas'ev and Stesmans, 2000), and MgO's barriers on GaN are 2.3 eV for holes and 0.1 for electrons, against a measured 1.2 and 2.8 (Supardan and colleagues, 2019)."], "quench_ps": 13.8, "partly_crystallised": false, "strongest_bragg_peak_of_the_cations": 0.152, "barriers_ev": {"electrons": 2.509, "holes": 3.809}, "r2scan_gap_at_one_k_point_ev": 2.573, "largest_force_left_ev_angstrom": 0.14, "structure_from_learned_potential": {"lattice_angstrom": [[9.228, 5.328, 0.0], [-9.228, 5.328, 0.0], [0.0, 0.0, 50.451]], "sites_fractional": [["Si", 0.0058, 0.5073, 0.5415], ["Si", 0.1628, 0.8358, 0.5425], ["Si", 0.0046, 0.9979, 0.5429], ["Si", 0.169, 0.3371, 0.5409], ["Si", 0.3259, 0.6661, 0.5439], ["Si", 0.3414, 0.1684, 0.5434], ["Si", 0.4951, 0.4987, 0.5412], ["Si", 0.6676, 0.8381, 0.5444], ["Si", 0.498, 0.0041, 0.544], ["Si", 0.6817, 0.3355, 0.5452], ["Si", 0.8225, 0.6628, 0.5446], ["Si", 0.8441, 0.1687, 0.5438], ["C", 0.1684, 0.6734, 0.5295], ["C", 0.3323, 0.0004, 0.5302], ["C", 0.1717, 0.168, 0.5312], ["C", 0.3325, 0.5045, 0.5292], ["C", 0.4978, 0.8349, 0.5328], ["C", 0.5087, 0.3348, 0.5316], ["C", 0.6628, 0.6691, 0.531], ["C", 0.8376, 0.0002, 0.5312], ["C", 0.6719, 0.166, 0.5319], ["C", 0.8356, 0.5038, 0.5313], ["C", 0.9932, 0.828, 0.5307], ["C", 0.0017, 0.3373, 0.5298], ["Si", 0.1673, 0.6682, 0.4928], ["Si", 0.3331, 0.9999, 0.4931], ["Si", 0.1678, 0.1666, 0.4934], ["Si", 0.3331, 0.5014, 0.4926], ["Si", 0.4993, 0.8335, 0.4941], ["Si", 0.5022, 0.3331, 0.4937], ["Si", 0.6664, 0.6677, 0.4934], ["Si", 0.8339, 0.9998, 0.4936], ["Si", 0.6677, 0.1667, 0.4939], ["Si", 0.8331, 0.5007, 0.4936], ["Si", 0.9979, 0.8315, 0.4933], ["Si", 0.9997, 0.3337, 0.4929], ["C", 0.1667, 0.5, 0.4809], ["C", 0.3333, 0.8333, 0.4809], ["C", 0.1667, 1.0, 0.4809], ["C", 0.3333, 0.3333, 0.4809], ["C", 0.5, 0.6667, 0.4809], ["C", 0.5, 0.1667, 0.4809], ["C", 0.6667, 0.5, 0.4809], ["C", 0.8333, 0.8333, 0.4809], ["C", 0.6667, 1.0, 0.4809], ["C", 0.8333, 0.3333, 0.4809], ["C", 0.0, 0.6667, 0.4809], ["C", 0.0, 0.1667, 0.4809], ["Si", 0.1667, 0.5, 0.4434], ["Si", 0.3333, 0.8333, 0.4434], ["Si", 0.1667, 1.0, 0.4434], ["Si", 0.3333, 0.3333, 0.4434], ["Si", 0.5, 0.6667, 0.4434], ["Si", 0.5, 0.1667, 0.4434], ["Si", 0.6667, 0.5, 0.4434], ["Si", 0.8333, 0.8333, 0.4434], ["Si", 0.6667, 1.0, 0.4434], ["Si", 0.8333, 0.3333, 0.4434], ["Si", 0.0, 0.6667, 0.4434], ["Si", 0.0, 0.1667, 0.4434], ["C", 0.1667, 0.6667, 0.4309], ["C", 0.3333, 0.0, 0.4309], ["C", 0.1667, 0.1667, 0.4309], ["C", 0.3333, 0.5, 0.4309], ["C", 0.5, 0.8333, 0.4309], ["C", 0.5, 0.3333, 0.4309], ["C", 0.6667, 0.6667, 0.4309], ["C", 0.8333, 0.0, 0.4309], ["C", 0.6667, 0.1667, 0.4309], ["C", 0.8333, 0.5, 0.4309], ["C", 0.0, 0.8333, 0.4309], ["C", 0.0, 0.3333, 0.4309], ["Si", 0.1667, 0.6667, 0.3935], ["Si", 0.3333, 0.0, 0.3935], ["Si", 0.1667, 0.1667, 0.3935], ["Si", 0.3333, 0.5, 0.3935], ["Si", 0.5, 0.8333, 0.3935], ["Si", 0.5, 0.3333, 0.3935], ["Si", 0.6667, 0.6667, 0.3935], ["Si", 0.8333, 0.0, 0.3935], ["Si", 0.6667, 0.1667, 0.3935], ["Si", 0.8333, 0.5, 0.3935], ["Si", 0.0, 0.8333, 0.3935], ["Si", 0.0, 0.3333, 0.3935], ["C", 1.0, 0.5, 0.3811], ["C", 0.1667, 0.8333, 0.3811], ["C", 0.0, 0.0, 0.3811], ["C", 0.1667, 0.3333, 0.3811], ["C", 0.3333, 0.6667, 0.3811], ["C", 0.3333, 0.1667, 0.3811], ["C", 0.5, 0.5, 0.3811], ["C", 0.6667, 0.8333, 0.3811], ["C", 0.5, 1.0, 0.3811], ["C", 0.6667, 0.3333, 0.3811], ["C", 0.8333, 0.6667, 0.3811], ["C", 0.8333, 0.1667, 0.3811], ["Si", 1.0, 0.5, 0.3436], ["Si", 0.1667, 0.8333, 0.3436], ["Si", 0.0, 0.0, 0.3436], ["Si", 0.1667, 0.3333, 0.3436], ["Si", 0.3333, 0.6667, 0.3436], ["Si", 0.3333, 0.1667, 0.3436], ["Si", 0.5, 0.5, 0.3436], ["Si", 0.6667, 0.8333, 0.3436], ["Si", 0.5, 1.0, 0.3436], ["Si", 0.6667, 0.3333, 0.3436], ["Si", 0.8333, 0.6667, 0.3436], ["Si", 0.8333, 0.1667, 0.3436], ["C", 0.1667, 0.6667, 0.3311], ["C", 0.3333, 0.0, 0.3311], ["C", 0.1667, 0.1667, 0.3311], ["C", 0.3333, 0.5, 0.3311], ["C", 0.5, 0.8333, 0.3311], ["C", 0.5, 0.3333, 0.3311], ["C", 0.6667, 0.6667, 0.3311], ["C", 0.8333, 0.0, 0.3311], ["C", 0.6667, 0.1667, 0.3311], ["C", 0.8333, 0.5, 0.3311], ["C", 0.0, 0.8333, 0.3311], ["C", 0.0, 0.3333, 0.3311], ["H", 0.1667, 0.6667, 0.3098], ["H", 0.3333, 0.0, 0.3098], ["H", 0.1667, 0.1667, 0.3098], ["H", 0.3333, 0.5, 0.3098], ["H", 0.5, 0.8333, 0.3098], ["H", 0.5, 0.3333, 0.3098], ["H", 0.6667, 0.6667, 0.3098], ["H", 0.8333, 0.0, 0.3098], ["H", 0.6667, 0.1667, 0.3098], ["H", 0.8333, 0.5, 0.3098], ["H", 0.0, 0.8333, 0.3098], ["H", 0.0, 0.3333, 0.3098], ["Si", 0.9989, 0.5054, 0.0006], ["Si", 0.1712, 0.8405, 0.0012], ["Si", 0.998, 0.9991, 0.9998], ["Si", 0.1615, 0.3332, 0.9994], ["Si", 0.335, 0.6732, 0.0004], ["Si", 0.3319, 0.1622, 0.0004], ["Si", 0.5, 0.5004, 0.9999], ["Si", 0.6685, 0.8329, 0.0], ["Si", 0.4993, 0.9961, 0.0006], ["Si", 0.664, 0.3318, 0.9997], ["Si", 0.8384, 0.6657, 0.0005], ["Si", 0.8394, 0.1722, 0.9991], ["C", 0.1672, 0.6704, 0.0125], ["C", 0.3372, 0.0015, 0.0139], ["C", 0.1659, 0.1675, 0.0118], ["C", 0.3316, 0.5012, 0.011], ["C", 0.5031, 0.8332, 0.0134], ["C", 0.4975, 0.332, 0.012], ["C", 0.6697, 0.6663, 0.0119], ["C", 0.8333, 0.0021, 0.012], ["C", 0.6677, 0.166, 0.0111], ["C", 0.8304, 0.4976, 0.0131], ["C", 0.001, 0.8347, 0.0128], ["C", 0.0004, 0.3385, 0.0128], ["Si", 0.1668, 0.6674, 0.05], ["Si", 0.3341, 0.0002, 0.0505], ["Si", 0.1664, 0.1669, 0.0496], ["Si", 0.3327, 0.5, 0.0494], ["Si", 0.5008, 0.8334, 0.0503], ["Si", 0.4995, 0.333, 0.0497], ["Si", 0.6674, 0.6666, 0.0497], ["Si", 0.8331, 0.0005, 0.0496], ["Si", 0.6671, 0.1665, 0.0494], ["Si", 0.8325, 0.4992, 0.0502], ["Si", 0.0001, 0.8337, 0.0501], ["Si", 1.0, 0.3343, 0.05], ["C", 0.1667, 0.5, 0.0623], ["C", 0.3333, 0.8333, 0.0623], ["C", 0.1667, 1.0, 0.0623], ["C", 0.3333, 0.3333, 0.0623], ["C", 0.5, 0.6667, 0.0623], ["C", 0.5, 0.1667, 0.0623], ["C", 0.6667, 0.5, 0.0623], ["C", 0.8333, 0.8333, 0.0623], ["C", 0.6667, 1.0, 0.0623], ["C", 0.8333, 0.3333, 0.0623], ["C", 0.0, 0.6667, 0.0623], ["C", 0.0, 0.1667, 0.0623], ["Si", 0.1667, 0.5, 0.0998], ["Si", 0.3333, 0.8333, 0.0998], ["Si", 0.1667, 1.0, 0.0998], ["Si", 0.3333, 0.3333, 0.0998], ["Si", 0.5, 0.6667, 0.0998], ["Si", 0.5, 0.1667, 0.0998], ["Si", 0.6667, 0.5, 0.0998], ["Si", 0.8333, 0.8333, 0.0998], ["Si", 0.6667, 1.0, 0.0998], ["Si", 0.8333, 0.3333, 0.0998], ["Si", 0.0, 0.6667, 0.0998], ["Si", 0.0, 0.1667, 0.0998], ["C", 0.1667, 0.6667, 0.1123], ["C", 0.3333, 0.0, 0.1123], ["C", 0.1667, 0.1667, 0.1123], ["C", 0.3333, 0.5, 0.1123], ["C", 0.5, 0.8333, 0.1123], ["C", 0.5, 0.3333, 0.1123], ["C", 0.6667, 0.6667, 0.1123], ["C", 0.8333, 0.0, 0.1123], ["C", 0.6667, 0.1667, 0.1123], ["C", 0.8333, 0.5, 0.1123], ["C", 0.0, 0.8333, 0.1123], ["C", 0.0, 0.3333, 0.1123], ["Si", 0.1667, 0.6667, 0.1497], ["Si", 0.3333, 0.0, 0.1497], ["Si", 0.1667, 0.1667, 0.1497], ["Si", 0.3333, 0.5, 0.1497], ["Si", 0.5, 0.8333, 0.1497], ["Si", 0.5, 0.3333, 0.1497], ["Si", 0.6667, 0.6667, 0.1497], ["Si", 0.8333, 0.0, 0.1497], ["Si", 0.6667, 0.1667, 0.1497], ["Si", 0.8333, 0.5, 0.1497], ["Si", 0.0, 0.8333, 0.1497], ["Si", 0.0, 0.3333, 0.1497], ["C", 1.0, 0.5, 0.1621], ["C", 0.1667, 0.8333, 0.1621], ["C", 0.0, 0.0, 0.1621], ["C", 0.1667, 0.3333, 0.1621], ["C", 0.3333, 0.6667, 0.1621], ["C", 0.3333, 0.1667, 0.1621], ["C", 0.5, 0.5, 0.1621], ["C", 0.6667, 0.8333, 0.1621], ["C", 0.5, 1.0, 0.1621], ["C", 0.6667, 0.3333, 0.1621], ["C", 0.8333, 0.6667, 0.1621], ["C", 0.8333, 0.1667, 0.1621], ["Si", 1.0, 0.5, 0.1996], ["Si", 0.1667, 0.8333, 0.1996], ["Si", 0.0, 0.0, 0.1996], ["Si", 0.1667, 0.3333, 0.1996], ["Si", 0.3333, 0.6667, 0.1996], ["Si", 0.3333, 0.1667, 0.1996], ["Si", 0.5, 0.5, 0.1996], ["Si", 0.6667, 0.8333, 0.1996], ["Si", 0.5, 1.0, 0.1996], ["Si", 0.6667, 0.3333, 0.1996], ["Si", 0.8333, 0.6667, 0.1996], ["Si", 0.8333, 0.1667, 0.1996], ["C", 0.1667, 0.6667, 0.2121], ["C", 0.3333, 0.0, 0.2121], ["C", 0.1667, 0.1667, 0.2121], ["C", 0.3333, 0.5, 0.2121], ["C", 0.5, 0.8333, 0.2121], ["C", 0.5, 0.3333, 0.2121], ["C", 0.6667, 0.6667, 0.2121], ["C", 0.8333, 0.0, 0.2121], ["C", 0.6667, 0.1667, 0.2121], ["C", 0.8333, 0.5, 0.2121], ["C", 0.0, 0.8333, 0.2121], ["C", 0.0, 0.3333, 0.2121], ["H", 0.1667, 0.6667, 0.2333], ["H", 0.3333, 0.0, 0.2333], ["H", 0.1667, 0.1667, 0.2333], ["H", 0.3333, 0.5, 0.2333], ["H", 0.5, 0.8333, 0.2333], ["H", 0.5, 0.3333, 0.2333], ["H", 0.6667, 0.6667, 0.2333], ["H", 0.8333, 0.0, 0.2333], ["H", 0.6667, 0.1667, 0.2333], ["H", 0.8333, 0.5, 0.2333], ["H", 0.0, 0.8333, 0.2333], ["H", 0.0, 0.3333, 0.2333], ["B", 0.0015, 0.2642, 0.9534], ["B", 0.3141, 0.8161, 0.6539], ["O", 0.889, 0.9635, 0.911], ["O", 0.9842, 0.1695, 0.6846], ["O", 0.4905, 0.6415, 0.8095], ["Ga", 0.0125, 0.9697, 0.934], ["B", 0.9883, 0.9468, 0.8433], ["B", 0.6685, 0.3707, 0.942], ["O", 0.0827, 0.3905, 0.646], ["B", 0.9281, 0.0285, 0.8866], ["B", 0.7331, 0.8697, 0.6805], ["O", 0.5731, 0.0814, 0.7764], ["B", 0.4485, 0.7394, 0.8069], ["B", 0.5084, 0.2273, 0.6372], ["O", 0.5994, 0.9455, 0.7418], ["O", 0.8196, 0.6184, 0.8474], ["O", 0.6016, 0.6611, 0.9312], ["O", 0.5656, 0.8489, 0.6169], ["O", 0.3684, 0.9484, 0.8035], ["B", 0.8836, 0.5633, 0.8632], ["O", 0.2932, 0.9107, 0.6383], ["O", 0.8905, 0.364, 0.6137], ["B", 0.1789, 0.0564, 0.7526], ["B", 0.4473, 0.115, 0.5892], ["B", 0.9941, 0.0464, 0.6833], ["O", 0.9622, 0.5277, 0.6508], ["O", 0.8047, 0.1065, 0.7184], ["O", 0.4628, 0.4761, 0.5722], ["B", 0.5678, 0.535, 0.9439], ["O", 0.4886, 0.0266, 0.576], ["B", 0.849, 0.4953, 0.9123], ["B", 0.4457, 0.8383, 0.9565], ["O", 0.5058, 0.4384, 0.7946], ["B", 0.2583, 0.8066, 0.8061], ["Ga", 0.6855, 0.407, 0.6751], ["O", 0.3165, 0.0726, 0.753], ["O", 0.8615, 0.6582, 0.968], ["O", 0.1508, 0.8495, 0.575], ["O", 0.129, 0.0787, 0.7289], ["B", 0.9985, 0.2826, 0.8999], ["O", 0.1261, 0.0352, 0.8359], ["B", 0.6883, 0.9703, 0.7204], ["O", 0.0209, 0.4106, 0.8896], ["O", 0.19, 0.996, 0.9305], ["O", 0.5845, 0.5544, 0.6112], ["O", 0.1969, 0.7029, 0.666], ["B", 0.9226, 0.1339, 0.5983], ["B", 0.4519, 0.4798, 0.5987], ["O", 0.3625, 0.1623, 0.576], ["O", 0.3477, 0.1277, 0.7068], ["B", 0.8248, 0.6886, 0.8247], ["O", 0.9843, 0.4321, 0.7975], ["B", 0.6869, 0.9079, 0.6015], ["O", 0.7671, 0.3642, 0.9257], ["Ga", 0.1506, 0.4708, 0.812], ["O", 0.4853, 0.9698, 0.9681], ["B", 0.1549, 0.8844, 0.6335], ["O", 0.4464, 0.83, 0.658], ["O", 0.9882, 0.9947, 0.968], ["B", 0.9372, 0.6012, 0.9549], ["O", 0.8201, 0.5112, 0.8871], ["O", 0.5472, 0.881, 0.802], ["O", 0.1752, 0.349, 0.5724], ["O", 0.8778, 0.9118, 0.6823], ["O", 0.2759, 0.4209, 0.798], ["B", 0.6521, 0.4901, 0.7924], ["O", 0.3058, 0.3983, 0.6649], ["O", 0.0923, 0.0145, 0.7738], ["O", 0.6563, 0.326, 0.9677], ["O", 0.9133, 0.4193, 0.7391], ["B", 0.8658, 0.405, 0.7139], ["O", 0.0611, 0.2091, 0.6093], ["O", 0.7681, 0.4975, 0.6123], ["O", 0.0008, 0.5546, 0.8552], ["B", 0.8008, 0.3995, 0.6008], ["O", 0.1326, 0.324, 0.9671], ["B", 0.56, 0.8401, 0.644], ["O", 0.4968, 0.1576, 0.6138], ["Ga", 0.8715, 0.432, 0.7725], ["O", 0.8819, 0.1726, 0.575], ["B", 0.4268, 0.3758, 0.6606], ["O", 0.3167, 0.4029, 0.6108], ["B", 0.1841, 0.317, 0.5978], ["B", 0.2044, 0.0928, 0.7058], ["B", 0.5721, 0.0519, 0.7499], ["B", 0.5977, 0.7721, 0.9437], ["O", 0.4055, 0.2656, 0.6439], ["B", 0.8966, 0.2008, 0.6997], ["B", 0.1011, 0.9314, 0.5882], ["O", 0.298, 0.6979, 0.8082], ["O", 0.122, 0.7771, 0.8054], ["B", 0.5016, 0.9752, 0.7944], ["O", 0.8704, 0.1941, 0.9669], ["O", 0.1328, 0.0661, 0.6825], ["O", 0.6725, 0.8513, 0.5764], ["O", 0.9032, 0.3293, 0.6961], ["O", 0.6006, 0.4408, 0.932], ["O", 0.5161, 0.8296, 0.9344], ["O", 0.3492, 0.7076, 0.9684], ["B", 0.0094, 0.4644, 0.6304], ["O", 0.183, 0.8673, 0.9689], ["O", 0.943, 0.6127, 0.9278], ["B", 0.4009, 0.1106, 0.7306], ["O", 0.7891, 0.4668, 0.7044], ["O", 0.6553, 0.8635, 0.7025], ["O", 0.8176, 0.015, 0.6113], ["O", 0.4991, 0.5032, 0.9679], ["O", 0.9943, 0.5284, 0.9682], ["O", 0.6242, 0.2578, 0.6528], ["B", 0.2363, 0.9995, 0.9557], ["B", 0.7105, 0.5686, 0.5994], ["O", 0.9684, 0.1705, 0.8829], ["O", 0.0268, 0.5281, 0.5734], ["B", 0.0536, 0.4655, 0.8637], ["O", 0.0395, 0.7755, 0.6465], ["O", 0.0257, 0.9874, 0.5751], ["O", 0.6976, 0.4118, 0.7787], ["O", 0.5335, 0.1207, 0.7312], ["O", 0.1384, 0.4413, 0.8476], ["O", 0.6677, 0.8238, 0.9678], ["O", 0.2886, 0.6509, 0.576], ["O", 0.7518, 0.6247, 0.8026], ["O", 0.5488, 0.4622, 0.6738], ["O", 0.7232, 0.3363, 0.5768], ["Ga", 0.1088, 0.9424, 0.8043], ["B", 0.0632, 0.6671, 0.6555], ["O", 0.1364, 0.5748, 0.6149], ["B", 0.4203, 0.4965, 0.8009], ["O", 0.0066, 0.2672, 0.9267], ["B", 0.1945, 0.3935, 0.6542], ["O", 0.9096, 0.84, 0.8235], ["O", 0.7821, 0.6464, 0.5767], ["O", 0.6714, 0.8343, 0.6563], ["B", 0.1524, 0.5864, 0.5884], ["O", 0.3208, 0.1312, 0.9682], ["O", 0.1268, 0.9582, 0.6144], ["O", 0.9181, 0.9435, 0.8657]]}, "structure_after_r2scan": {"lattice_angstrom": [[9.228, 5.328, 0.0], [-9.228, 5.328, 0.0], [0.0, 0.0, 50.451]], "sites_fractional": [["Si", 0.004, 0.5055, 0.5416], ["Si", 0.1628, 0.8347, 0.5423], ["Si", 0.0045, 0.9972, 0.5428], ["Si", 0.169, 0.3359, 0.541], ["Si", 0.3246, 0.6637, 0.5441], ["Si", 0.3407, 0.1676, 0.5431], ["Si", 0.4952, 0.4969, 0.5414], ["Si", 0.667, 0.8368, 0.5446], ["Si", 0.4979, 0.0033, 0.5439], ["Si", 0.6786, 0.3339, 0.5445], ["Si", 0.823, 0.6627, 0.5446], ["Si", 0.8439, 0.168, 0.5438], ["C", 0.1676, 0.6718, 0.5297], ["C", 0.3321, 0.9994, 0.5301], ["C", 0.171, 0.1672, 0.5311], ["C", 0.3329, 0.5032, 0.5295], ["C", 0.4971, 0.8335, 0.5332], ["C", 0.5074, 0.3337, 0.5311], ["C", 0.6624, 0.668, 0.5312], ["C", 0.8368, 0.999, 0.5313], ["C", 0.6716, 0.1649, 0.5318], ["C", 0.8346, 0.5029, 0.5312], ["C", 0.9933, 0.8275, 0.5306], ["C", 0.0017, 0.3363, 0.5299], ["Si", 0.1672, 0.668, 0.4929], ["Si", 0.3331, 0.9997, 0.4931], ["Si", 0.1677, 0.1665, 0.4934], ["Si", 0.3333, 0.5014, 0.4928], ["Si", 0.4989, 0.833, 0.4943], ["Si", 0.5018, 0.3329, 0.4935], ["Si", 0.6662, 0.6675, 0.4936], ["Si", 0.8338, 0.9995, 0.4937], ["Si", 0.6677, 0.1663, 0.4939], ["Si", 0.8332, 0.5007, 0.4935], ["Si", 0.9978, 0.8313, 0.4933], ["Si", 0.9998, 0.3337, 0.493], ["C", 0.1667, 0.5, 0.4809], ["C", 0.3333, 0.8333, 0.4809], ["C", 0.1667, 1.0, 0.4809], ["C", 0.3333, 0.3333, 0.4809], ["C", 0.5, 0.6667, 0.4809], ["C", 0.5, 0.1667, 0.4809], ["C", 0.6667, 0.5, 0.4809], ["C", 0.8333, 0.8333, 0.4809], ["C", 0.6667, 1.0, 0.4809], ["C", 0.8333, 0.3333, 0.4809], ["C", 0.0, 0.6667, 0.4809], ["C", 0.0, 0.1667, 0.4809], ["Si", 0.1667, 0.5, 0.4434], ["Si", 0.3333, 0.8333, 0.4434], ["Si", 0.1667, 1.0, 0.4434], ["Si", 0.3333, 0.3333, 0.4434], ["Si", 0.5, 0.6667, 0.4434], ["Si", 0.5, 0.1667, 0.4434], ["Si", 0.6667, 0.5, 0.4434], ["Si", 0.8333, 0.8333, 0.4434], ["Si", 0.6667, 1.0, 0.4434], ["Si", 0.8333, 0.3333, 0.4434], ["Si", 0.0, 0.6667, 0.4434], ["Si", 0.0, 0.1667, 0.4434], ["C", 0.1667, 0.6667, 0.4309], ["C", 0.3333, 0.0, 0.4309], ["C", 0.1667, 0.1667, 0.4309], ["C", 0.3333, 0.5, 0.4309], ["C", 0.5, 0.8333, 0.4309], ["C", 0.5, 0.3333, 0.4309], ["C", 0.6667, 0.6667, 0.4309], ["C", 0.8333, 0.0, 0.4309], ["C", 0.6667, 0.1667, 0.4309], ["C", 0.8333, 0.5, 0.4309], ["C", 0.0, 0.8333, 0.4309], ["C", 0.0, 0.3333, 0.4309], ["Si", 0.1667, 0.6667, 0.3935], ["Si", 0.3333, 0.0, 0.3935], ["Si", 0.1667, 0.1667, 0.3935], ["Si", 0.3333, 0.5, 0.3935], ["Si", 0.5, 0.8333, 0.3935], ["Si", 0.5, 0.3333, 0.3935], ["Si", 0.6667, 0.6667, 0.3935], ["Si", 0.8333, 0.0, 0.3935], ["Si", 0.6667, 0.1667, 0.3935], ["Si", 0.8333, 0.5, 0.3935], ["Si", 0.0, 0.8333, 0.3935], ["Si", 0.0, 0.3333, 0.3935], ["C", 1.0, 0.5, 0.3811], ["C", 0.1667, 0.8333, 0.3811], ["C", 0.0, 0.0, 0.3811], ["C", 0.1667, 0.3333, 0.3811], ["C", 0.3333, 0.6667, 0.3811], ["C", 0.3333, 0.1667, 0.3811], ["C", 0.5, 0.5, 0.3811], ["C", 0.6667, 0.8333, 0.3811], ["C", 0.5, 1.0, 0.3811], ["C", 0.6667, 0.3333, 0.3811], ["C", 0.8333, 0.6667, 0.3811], ["C", 0.8333, 0.1667, 0.3811], ["Si", 1.0, 0.5, 0.3436], ["Si", 0.1667, 0.8333, 0.3436], ["Si", 0.0, 0.0, 0.3436], ["Si", 0.1667, 0.3333, 0.3436], ["Si", 0.3333, 0.6667, 0.3436], ["Si", 0.3333, 0.1667, 0.3436], ["Si", 0.5, 0.5, 0.3436], ["Si", 0.6667, 0.8333, 0.3436], ["Si", 0.5, 1.0, 0.3436], ["Si", 0.6667, 0.3333, 0.3436], ["Si", 0.8333, 0.6667, 0.3436], ["Si", 0.8333, 0.1667, 0.3436], ["C", 0.1667, 0.6667, 0.3311], ["C", 0.3333, 0.0, 0.3311], ["C", 0.1667, 0.1667, 0.3311], ["C", 0.3333, 0.5, 0.3311], ["C", 0.5, 0.8333, 0.3311], ["C", 0.5, 0.3333, 0.3311], ["C", 0.6667, 0.6667, 0.3311], ["C", 0.8333, 0.0, 0.3311], ["C", 0.6667, 0.1667, 0.3311], ["C", 0.8333, 0.5, 0.3311], ["C", 0.0, 0.8333, 0.3311], ["C", 0.0, 0.3333, 0.3311], ["H", 0.1667, 0.6667, 0.3098], ["H", 0.3333, 0.0, 0.3098], ["H", 0.1667, 0.1667, 0.3098], ["H", 0.3333, 0.5, 0.3098], ["H", 0.5, 0.8333, 0.3098], ["H", 0.5, 0.3333, 0.3098], ["H", 0.6667, 0.6667, 0.3098], ["H", 0.8333, 0.0, 0.3098], ["H", 0.6667, 0.1667, 0.3098], ["H", 0.8333, 0.5, 0.3098], ["H", 0.0, 0.8333, 0.3098], ["H", 0.0, 0.3333, 0.3098], ["Si", 0.9989, 0.5047, 0.0009], ["Si", 0.1703, 0.8407, 0.0008], ["Si", 0.9969, 0.9976, 0.0001], ["Si", 0.161, 0.3305, 0.9993], ["Si", 0.334, 0.6725, 0.0002], ["Si", 0.3319, 0.1622, 0.0006], ["Si", 0.4993, 0.4989, 0.9998], ["Si", 0.6674, 0.8312, 1.0], ["Si", 0.4981, 0.9955, 0.0006], ["Si", 0.6638, 0.3316, 0.9997], ["Si", 0.8375, 0.6649, 0.0007], ["Si", 0.8372, 0.1693, 0.9994], ["C", 0.167, 0.6703, 0.0124], ["C", 0.3365, 0.0008, 0.0139], ["C", 0.1656, 0.1663, 0.012], ["C", 0.3306, 0.5, 0.0106], ["C", 0.5024, 0.8325, 0.0133], ["C", 0.4977, 0.3317, 0.0121], ["C", 0.6685, 0.6651, 0.0119], ["C", 0.8319, 0.0003, 0.0121], ["C", 0.6669, 0.1654, 0.0109], ["C", 0.8299, 0.4966, 0.0132], ["C", 0.0004, 0.8337, 0.0129], ["C", 0.9999, 0.337, 0.0124], ["Si", 0.1669, 0.6676, 0.0499], ["Si", 0.3339, 0.9999, 0.0505], ["Si", 0.1664, 0.1667, 0.0496], ["Si", 0.3323, 0.4997, 0.0493], ["Si", 0.5006, 0.8333, 0.0502], ["Si", 0.4995, 0.3329, 0.0497], ["Si", 0.6672, 0.6663, 0.0497], ["Si", 0.8327, 1.0, 0.0497], ["Si", 0.6669, 0.1662, 0.0494], ["Si", 0.8323, 0.499, 0.0502], ["Si", 0.0, 0.8334, 0.05], ["Si", 0.9999, 0.334, 0.0498], ["C", 0.1667, 0.5, 0.0623], ["C", 0.3333, 0.8333, 0.0623], ["C", 0.1667, 1.0, 0.0623], ["C", 0.3333, 0.3333, 0.0623], ["C", 0.5, 0.6667, 0.0623], ["C", 0.5, 0.1667, 0.0623], ["C", 0.6667, 0.5, 0.0623], ["C", 0.8333, 0.8333, 0.0623], ["C", 0.6667, 1.0, 0.0623], ["C", 0.8333, 0.3333, 0.0623], ["C", 0.0, 0.6667, 0.0623], ["C", 0.0, 0.1667, 0.0623], ["Si", 0.1667, 0.5, 0.0998], ["Si", 0.3333, 0.8333, 0.0998], ["Si", 0.1667, 1.0, 0.0998], ["Si", 0.3333, 0.3333, 0.0998], ["Si", 0.5, 0.6667, 0.0998], ["Si", 0.5, 0.1667, 0.0998], ["Si", 0.6667, 0.5, 0.0998], ["Si", 0.8333, 0.8333, 0.0998], ["Si", 0.6667, 1.0, 0.0998], ["Si", 0.8333, 0.3333, 0.0998], ["Si", 0.0, 0.6667, 0.0998], ["Si", 0.0, 0.1667, 0.0998], ["C", 0.1667, 0.6667, 0.1123], ["C", 0.3333, 0.0, 0.1123], ["C", 0.1667, 0.1667, 0.1123], ["C", 0.3333, 0.5, 0.1123], ["C", 0.5, 0.8333, 0.1123], ["C", 0.5, 0.3333, 0.1123], ["C", 0.6667, 0.6667, 0.1123], ["C", 0.8333, 0.0, 0.1123], ["C", 0.6667, 0.1667, 0.1123], ["C", 0.8333, 0.5, 0.1123], ["C", 0.0, 0.8333, 0.1123], ["C", 0.0, 0.3333, 0.1123], ["Si", 0.1667, 0.6667, 0.1497], ["Si", 0.3333, 0.0, 0.1497], ["Si", 0.1667, 0.1667, 0.1497], ["Si", 0.3333, 0.5, 0.1497], ["Si", 0.5, 0.8333, 0.1497], ["Si", 0.5, 0.3333, 0.1497], ["Si", 0.6667, 0.6667, 0.1497], ["Si", 0.8333, 0.0, 0.1497], ["Si", 0.6667, 0.1667, 0.1497], ["Si", 0.8333, 0.5, 0.1497], ["Si", 0.0, 0.8333, 0.1497], ["Si", 0.0, 0.3333, 0.1497], ["C", 1.0, 0.5, 0.1621], ["C", 0.1667, 0.8333, 0.1621], ["C", 0.0, 0.0, 0.1621], ["C", 0.1667, 0.3333, 0.1621], ["C", 0.3333, 0.6667, 0.1621], ["C", 0.3333, 0.1667, 0.1621], ["C", 0.5, 0.5, 0.1621], ["C", 0.6667, 0.8333, 0.1621], ["C", 0.5, 1.0, 0.1621], ["C", 0.6667, 0.3333, 0.1621], ["C", 0.8333, 0.6667, 0.1621], ["C", 0.8333, 0.1667, 0.1621], ["Si", 1.0, 0.5, 0.1996], ["Si", 0.1667, 0.8333, 0.1996], ["Si", 0.0, 0.0, 0.1996], ["Si", 0.1667, 0.3333, 0.1996], ["Si", 0.3333, 0.6667, 0.1996], ["Si", 0.3333, 0.1667, 0.1996], ["Si", 0.5, 0.5, 0.1996], ["Si", 0.6667, 0.8333, 0.1996], ["Si", 0.5, 1.0, 0.1996], ["Si", 0.6667, 0.3333, 0.1996], ["Si", 0.8333, 0.6667, 0.1996], ["Si", 0.8333, 0.1667, 0.1996], ["C", 0.1667, 0.6667, 0.2121], ["C", 0.3333, 0.0, 0.2121], ["C", 0.1667, 0.1667, 0.2121], ["C", 0.3333, 0.5, 0.2121], ["C", 0.5, 0.8333, 0.2121], ["C", 0.5, 0.3333, 0.2121], ["C", 0.6667, 0.6667, 0.2121], ["C", 0.8333, 0.0, 0.2121], ["C", 0.6667, 0.1667, 0.2121], ["C", 0.8333, 0.5, 0.2121], ["C", 0.0, 0.8333, 0.2121], ["C", 0.0, 0.3333, 0.2121], ["H", 0.1667, 0.6667, 0.2333], ["H", 0.3333, 0.0, 0.2333], ["H", 0.1667, 0.1667, 0.2333], ["H", 0.3333, 0.5, 0.2333], ["H", 0.5, 0.8333, 0.2333], ["H", 0.5, 0.3333, 0.2333], ["H", 0.6667, 0.6667, 0.2333], ["H", 0.8333, 0.0, 0.2333], ["H", 0.6667, 0.1667, 0.2333], ["H", 0.8333, 0.5, 0.2333], ["H", 0.0, 0.8333, 0.2333], ["H", 0.0, 0.3333, 0.2333], ["B", 0.9975, 0.2271, 0.9547], ["B", 0.3185, 0.8134, 0.6534], ["O", 0.8812, 0.8768, 0.9099], ["O", 0.9991, 0.1768, 0.6913], ["O", 0.4227, 0.5154, 0.8101], ["Ga", 0.0124, 0.986, 0.9337], ["B", 0.9182, 0.8378, 0.8442], ["B", 0.6708, 0.3716, 0.942], ["O", 0.0339, 0.3541, 0.6477], ["B", 0.884, 0.9381, 0.8865], ["B", 0.7468, 0.8816, 0.6826], ["O", 0.5112, 0.972, 0.7832], ["B", 0.3807, 0.6134, 0.808], ["B", 0.4772, 0.1949, 0.6387], ["O", 0.6331, 0.9166, 0.7497], ["O", 0.7739, 0.4956, 0.8433], ["O", 0.5923, 0.655, 0.9312], ["O", 0.5736, 0.8505, 0.6184], ["O", 0.3018, 0.8242, 0.8082], ["B", 0.8596, 0.485, 0.8623], ["O", 0.2991, 0.9103, 0.6381], ["O", 0.8709, 0.351, 0.6133], ["B", 0.1446, 0.9571, 0.7568], ["B", 0.4475, 0.1149, 0.5888], ["B", 0.009, 0.0532, 0.6888], ["O", 0.9603, 0.5276, 0.6485], ["O", 0.8216, 0.0981, 0.7255], ["O", 0.4669, 0.4694, 0.5725], ["B", 0.5649, 0.5309, 0.9438], ["O", 0.4891, 0.0264, 0.5761], ["B", 0.8589, 0.4991, 0.9132], ["B", 0.4446, 0.8385, 0.9565], ["O", 0.4409, 0.3143, 0.7951], ["B", 0.1918, 0.6815, 0.8091], ["Ga", 0.577, 0.2945, 0.6879], ["O", 0.2778, 0.9634, 0.7571], ["O", 0.8598, 0.6559, 0.9682], ["O", 0.1513, 0.8489, 0.5749], ["O", 0.1105, 0.0084, 0.7345], ["B", 0.9695, 0.1953, 0.9016], ["O", 0.0612, 0.9168, 0.8387], ["B", 0.7104, 0.9589, 0.7263], ["O", 0.993, 0.3254, 0.8928], ["O", 0.1892, 0.007, 0.9307], ["O", 0.5874, 0.567, 0.611], ["O", 0.1992, 0.6956, 0.6638], ["B", 0.9265, 0.1343, 0.598], ["B", 0.4554, 0.483, 0.5988], ["O", 0.3619, 0.1607, 0.5757], ["O", 0.3434, 0.0837, 0.7151], ["B", 0.7619, 0.5768, 0.8241], ["O", 0.9265, 0.3046, 0.7994], ["B", 0.6913, 0.9067, 0.6018], ["O", 0.7701, 0.3666, 0.9254], ["Ga", 0.0914, 0.3478, 0.8147], ["O", 0.4847, 0.9697, 0.9681], ["B", 0.1609, 0.8849, 0.6327], ["O", 0.452, 0.832, 0.6588], ["O", 0.9852, 0.994, 0.9684], ["B", 0.9394, 0.6027, 0.9557], ["O", 0.8496, 0.5219, 0.8873], ["O", 0.4783, 0.7545, 0.8028], ["O", 0.1775, 0.3495, 0.5725], ["O", 0.8921, 0.9226, 0.6846], ["O", 0.2094, 0.2917, 0.7997], ["B", 0.5891, 0.3759, 0.7943], ["O", 0.2527, 0.3475, 0.664], ["O", 0.0491, 0.9, 0.7766], ["O", 0.658, 0.3261, 0.9675], ["O", 0.8892, 0.4026, 0.7445], ["B", 0.8196, 0.3568, 0.7209], ["O", 0.0652, 0.2108, 0.6094], ["O", 0.7561, 0.4907, 0.6117], ["O", 0.9535, 0.4398, 0.8549], ["B", 0.7854, 0.3913, 0.6003], ["O", 0.1293, 0.3098, 0.9666], ["B", 0.5698, 0.8487, 0.6453], ["O", 0.4964, 0.1589, 0.6138], ["Ga", 0.8301, 0.3499, 0.7775], ["O", 0.8849, 0.1728, 0.575], ["B", 0.3634, 0.3112, 0.6641], ["O", 0.3209, 0.4051, 0.6109], ["B", 0.1889, 0.3199, 0.5979], ["B", 0.2012, 0.0561, 0.713], ["B", 0.5527, 0.9757, 0.7574], ["B", 0.593, 0.7681, 0.9438], ["O", 0.3706, 0.2315, 0.6437], ["B", 0.9015, 0.1958, 0.7059], ["B", 0.1044, 0.9328, 0.5879], ["O", 0.2311, 0.5727, 0.8099], ["O", 0.0555, 0.6536, 0.808], ["B", 0.4355, 0.8544, 0.7984], ["O", 0.867, 0.1822, 0.9667], ["O", 0.1477, 0.0712, 0.6897], ["O", 0.6713, 0.8491, 0.5768], ["O", 0.8837, 0.3107, 0.7019], ["O", 0.6018, 0.4399, 0.9317], ["O", 0.5154, 0.8296, 0.9343], ["O", 0.3481, 0.7075, 0.9682], ["B", 0.992, 0.4467, 0.6298], ["O", 0.1815, 0.8706, 0.9685], ["O", 0.9491, 0.6144, 0.9287], ["B", 0.3777, 0.0307, 0.7375], ["O", 0.696, 0.3587, 0.7152], ["O", 0.6699, 0.8664, 0.7055], ["O", 0.823, 0.0144, 0.611], ["O", 0.4971, 0.4976, 0.9678], ["O", 0.9961, 0.5289, 0.9686], ["O", 0.5685, 0.1999, 0.6583], ["B", 0.2345, 0.0045, 0.9556], ["B", 0.7103, 0.5726, 0.5992], ["O", 0.9225, 0.0828, 0.8843], ["O", 0.022, 0.5243, 0.5736], ["B", 0.0147, 0.3647, 0.8659], ["O", 0.0451, 0.776, 0.6454], ["O", 0.028, 0.9884, 0.5751], ["O", 0.6464, 0.2989, 0.7841], ["O", 0.5088, 0.0385, 0.7382], ["O", 0.097, 0.333, 0.8504], ["O", 0.6654, 0.821, 0.9676], ["O", 0.2836, 0.6422, 0.5762], ["O", 0.6779, 0.5178, 0.8027], ["O", 0.4548, 0.3637, 0.6848], ["O", 0.7123, 0.3313, 0.5763], ["Ga", 0.0528, 0.8253, 0.8076], ["B", 0.065, 0.6629, 0.6535], ["O", 0.1286, 0.5407, 0.6146], ["B", 0.3539, 0.3701, 0.8018], ["O", 0.9972, 0.1748, 0.9283], ["B", 0.1411, 0.3472, 0.6552], ["O", 0.844, 0.7284, 0.8244], ["O", 0.7872, 0.6507, 0.5769], ["O", 0.6869, 0.8564, 0.6584], ["B", 0.1466, 0.5702, 0.5885], ["O", 0.3222, 0.1346, 0.9685], ["O", 0.1353, 0.9618, 0.614], ["O", 0.8432, 0.855, 0.8638]]}, "definitions": "The barrier for holes is the channel's valence edge less the insulator's, and that for electrons is the insulator's conduction edge less the channel's. By our own rule, the glass's valence edge passes over one filled level for every 20 anions, which in oxides usually puts it 0.2 to 0.7 eV under the highest, and with nitrogen can put it further. Its conduction edge passes over up to as many empty levels that are spread over fewer than ten atoms.", "run_times": ["r²SCAN and HSE06 on the channel's crystal (8 atoms): 8 s on 16 vCPUs (Intel Xeon).", "melt, quench and vibrations of the glass with PET-MAD, 6 runs (130 atoms): 2,469 to 3,295 s each on 4 vCPUs (AMD EPYC).", "r²SCAN relaxation of the glass in the DFT code, 6 runs (130 atoms): 175 to 1,091 s each on 16 vCPUs (AMD EPYC, Intel Xeon).", "levels of the glass in the DFT code, once with HSE06 and twice with dielectric-dependent PBE0, 6 runs (130 atoms): 273 to 951 s each on 16 vCPUs (AMD EPYC, Intel Xeon).", "melt and quench of the insulator on the channel with PET-MAD, 10 runs (305 atoms): 729 to 2,109 s each on 16 vCPUs (AMD EPYC, Intel Xeon).", "r²SCAN relaxation of the stack in the DFT code, 10 runs (401 atoms): 238 to 690 s each on 16 vCPUs (Intel Xeon)."]}